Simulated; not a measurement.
{"film": "RuSi", "face": "CsCl-type RuSi(110)", "precursor": "Ru3(CO)12", "co_reactants": ["SiH2Cl2"], "about": "A calculated cycle of thermal atomic layer deposition (ALD), in growth on one face of the film itself, so it says nothing of nucleation on another material. Its values are calculated, and use a measurement only where they say so. The precursor and the process may never have been tried, and volatility wasn't calculated. * marks an adsorbed species, (g) a gas and (s) a solid. Formulas show which atoms are joined, and no multiple bonds.", "caveat": "In rev-vdW-DF2's tests of this slab with Cl, CO and an adatom, a finer k-mesh than the energies' moved an energy of adsorption by up to 0.03 eV (1.5%), a wider cell (where the site was the same) by 0.02 eV (1.1%), and more held layers by 0.04 eV (2.2%), where the percentages are of those energies' mean size. The film is taken to be this form of the crystal, though it may grow in another, or be amorphous.", "series": ["Thermal ALD on CsCl-type RuSi(110) with SiH2Cl2, in which the metal's precursor changes", "Thermal ALD on CsCl-type RuSi(110) from Ru3(CO)12, in which the co-reactant changes", "Thermal ALD from Ru3(CO)12 and SiH2Cl2, in which the film or its face changes"], "conditions": "Ru3(CO)12 at 10 Pa for 2 s, then SiH2Cl2 at 100 Pa for 10 s, each followed by 5 s in vacuum. Single Ru(CO)4 units are in equilibrium with larger molecules, which are taken to land as such units with no barrier.", "method": {"slab": "The slab was cut from the crystal at rev-vdW-DF2's lattice (a = 2.931 Å), and is 6.3 Å thick, with its lowest 50% of atoms held and Ru and Si outermost. In rev-vdW-DF2 it had the lowest surface energy of 8 endings of 5 low-index faces that aren't polar, each in its smallest cell, at chemical potentials midway between those of the film's equilibria with its two neighbouring solids.", "dft": "Plane-wave PAW DFT in our DFT code. Each adsorbed fragment and each step was calculated alone on a slab about 11 to 14 Å wide. Learned potentials proposed poses and paths, and rev-vdW-DF2 gave the structures and the adsorbates' harmonic vibrations. r²SCAN+rVV10, optB88-vdW and RPBE are single points on those. optB88-vdW is close kin to rev-vdW-DF2, so their agreement shows little. RPBE has no dispersion, and can leave a molecule unbound on those structures, which acts as a false barrier to its landing, so its kinetics means little for bulky precursors.", "network": "The steps were listed by rule: the loss of each ligand, the scissions of small fragments, chosen transfers of H and of ligands, and the ways to volatile products. A step outside that list may be faster. A metal complex or silane that any of our cycles doses is taken only in the pose in which it lands, even where a step makes it on the face. Some have a form that is lower by 0.2 to about 2 eV, so such a step can be far too slow. No step here joins C* to C2*, which can matter. ", "rates": "Harmonic transition-state theory, on the adsorbates' own modes less a saddle's lowest, with those under 50 cm⁻¹ raised to that, and ideal gases with their full entropy. There's no tunnelling, and equivalent paths count once. Diffusion and a molecule's landing in its adsorbed state are assumed to have no barrier. An atom joins or leaves a solid, with no barrier, as a bare adatom. On a flat face a lone one usually lies well above the solid, so the last ligand may leave more easily at a real step or island. A metal atom can also do so with one of the face's O, as at a kink, and in a further run with one halogen. Either can give etching, which may or may not be real. Where DFT's layers of a compound film's own elements, or of Al or Zn, gather into islands, atoms also pass straight between those and the solids, which can speed etching as well as growth, though a step's values are a lone adatom's. Other atoms first have to leave theirs.", "simulation": "Our own mean-field rate equations, with 15 sites a nm² and nothing fitted to measurements, ran from the clean face for up to 100 cycles. Residues can go on building up for thousands, so even a growth that isn't marked as still changing may later fall, or stop. By-products never return, one with a metal, Si or B but no C or H leaves no faster than its vapour pressure in that functional allows (where it isn't also a reactant, and the calculated solids and 100 Pa of O2 can make it up; RPBE's is often many powers of ten above the others', and can give false etching), and the face keeps its structure. In a cycle, residues stay on top and block the face, and a solid that their chemical potentials favour is only noted. The precursor was also run by itself, on the steps that all its cycles on this face share, and once more with its metal's carbides, nitrides, oxides and phosphides free to grow and one atomic layer of the film within reach. Any carbon of its own can also become graphite, with no barrier, in a third such run, and in no other. In those three its own O, and its N except on a nitride, are crowded as its other fragments are. No other solid has a surface of its own, so the model can miss the growth of an oxide that ends a real window. The cycles ended sooner only where they repeated exactly, or were very slow to integrate. Any others are marked as still changing if their deposit varied by over 5% plus 0.005 atoms a nm² in the last 30, unless they swing. A swing's mean can depend on the time steps. The metal and each calculated compound of the film's two elements can grow, with no barrier to nucleation or to mixing, though a bare metal atom reaches a compound only through its pure solid, and one atomic layer of the earlier film can react in each cycle, or in the whole of a reactant's run by itself. Many windows rest on that depth. Si or B that nothing takes up stays adsorbed, so its dose limits itself by assumption. Bare foreign adatoms that are under 1e-20 a site name no solid, unless the face also holds islands of them, or bare carbon chains. A gas whose solids weren't calculated is assumed to have another halide's vapour pressure: RuCl3 takes RuI3's. In rev-vdW-DF2 at 300 °C, 37 pairs of one metal's like chlorides, bromides and iodides, of which at least one was under 100 Pa, differed by a mean 0.8 powers of ten (6% of the free energy of vaporisation), and Mo's and Rh's fluorides by up to 4.", "crowding": "A fragment's binding weakens as in DFT's layers of it, or of one with the same two or more atoms other than H, and steeply beyond the densest, which a small cell can make too sharp for a large ligand. Any other, and NH3, is raised by the layer's spreading pressure times its van der Waals footprint, and if it's volatile by at most its binding. Any attraction in DFT's layers is left out, unless single atoms gather into islands. A gas with a calculated vapour pressure counts as volatile above 1e-4 Pa, a sharp switch that can itself start or stop the growth. Only this cycle's own layers lend their curves, so another cycle on this face may crowd the same fragment differently. A molecule that may lie on top of the layer takes almost no room, so one that evaporates slowly can pile up past a layer. A metal complex's saddle is raised as its reactants are, and any other by the mean of its two sides. There are no hydrogen bonds between unlike species, so NH3 and H2O are hindered too much. In 5678 of our rev-vdW-DF2 calculations of a fragment or a saddle in a layer of another, made after this rule was chosen, the mean rise was 0.52 eV, and 0.80 eV by this rule, whose mean error was 0.50 eV (77% of the rises' mean size). 40% of those layers were of O, CO, Cl or F, and 75% on pure metals. A full layer can jam, since a step's products need their whole size in it, which can give a false lack of growth. Growth can be very sensitive to those sizes: making one residue 7% smaller cut one cycle's a hundredfold, and giving fragments that differ only in H their own sizes, in place of one, moved some onsets by over 200 K, in several functionals alike. The model also assumes that H crowds only H, that bare metal atoms crowd only each other, that a co-reactant's own O, N, halogen, Si, B, Al or Zn species crowd only each other (but for O beside a halide or oxide precursor), and that all the rest crowd each other. In DFT's layers those groups do crowd each other. The assumption stands in for a real layer's defects and for reactions on top of it, so the groups' amounts can add up to more than a real face holds. One further run has a single group."}, "checks_against_measurements": ["This model missed our pass mark against published processes (70% of each outcome right, and temperatures within 50 K, better than guessing their median and 75% in order). So did an earlier version, whose cases guided its changes. It ran at its own doses, on flat faces, and is fitted to no case, but wasn't built blind to any. Growth counted, self-limited or not, at any temperature that the paper tried, unless one foreign solid stayed favoured. The figures are rev-vdW-DF2's. Its new cases are too few for a pass. Of 6 processes that grew the metal, it grew it in 3, but all of those are just old cases with one more dose. In 6 that grew an oxide or a nitride, it grew no metal, but nothing else either. For 7 precursors, its temperatures of decomposition were a mean 219 K from the published ones (42% of the absolute temperature; +162 K with its sign), or 120 K (23%; +40 K) if their carbon can become graphite, against 85 K for guessing their median. Many of the published ones are only upper bounds, and one is disputed. On the old cases, which are no test of the changes, it grew the metal in 19 of the 24 that did (RPBE in 4, and rev-vdW-DF2 in 2 if every adsorbate crowds every other), and wrongly in 3 of the 11 that didn't. It was off by 78 K (16%; +58 K) in 18 lowest reported temperatures of growth, against 47 K for guessing, and by 267 K (50%; +255 K) in 8 of decomposition, or 126 K (24%; +37 K) with graphite, against 86 K. Temperatures outside 50 to 650 °C count as those ends, and without graphite 9 of the 15 precursors didn't decompose below 650 °C. Most of the processes that grew the metal burn the ligands of Ru, Rh or Ir, and none confirms the model's growth from a chloride, or of a silicide or an aluminide.", "Against the tabulated enthalpies of 26 whole reactions of 12 precursors (halides, carbonyls and RuO₄), for each molecule of precursor, the mean absolute error was 1.57 eV (47% of the mean size) in rev-vdW-DF2, 1.59 (47%) in r²SCAN+rVV10, 1.94 (57%) in optB88-vdW and 1.76 (52%) in RPBE. Every one was too far uphill in every method, so the methods' spread doesn't show this error. VASP repeated three of them in all but RPBE, and was a further 0.05 to 0.36 eV uphill (2% to 13% of the error). In rev-vdW-DF2, 93 differences between them of over 0.3 eV (5.1 on average) were 15% off, and 95% had the right sign. So rev-vdW-DF2 missed our pass mark (0.5 eV and 15%). For 3 that burn two precursors' ligands, the mean absolute error was 5.53 eV (8.9% of the mean size) in rev-vdW-DF2, 4.46 (7.1%) in r²SCAN+rVV10, 5.67 (9.1%) in optB88-vdW and 4.88 (7.8%) in RPBE. So rev-vdW-DF2 missed our pass mark (the same).", "Against 15 barriers of small molecules on Ru, Rh, Ir and NiAl, derived from measurements (three are those of functionals that match molecular beams, one of them RPBE), the mean absolute error was 0.41 eV (46% of the mean size) in rev-vdW-DF2, 0.50 (55%) in r²SCAN+rVV10, 0.35 (39%) in optB88-vdW and 0.16 (18%) in RPBE. On average rev-vdW-DF2 put the 7 from the gas 0.56 eV (77%) too low, the 5 splittings on the surface 0.29 eV (31%) too low and the 3 recombinations 0.28 eV (22%) too high. In rev-vdW-DF2, 29 differences between them of over 0.2 eV (0.87 on average) were 58% off, and 86% had the right sign. So rev-vdW-DF2 missed our pass mark (0.2 eV and 25%, with differences under 50% off and 85% right in sign). RPBE met it. Trends between faces are barely tested. No measured case had a halogen, a precursor or a large ligand, or was on Mo or a silicide.", "Against 9 binding energies of H, O and small molecules on Ru, Rh and Ir, derived from measurements, the mean absolute error was 0.33 eV (29% of the mean size) in rev-vdW-DF2, 0.49 (43%) in r²SCAN+rVV10, 0.33 (29%) in optB88-vdW and 0.29 (25%) in RPBE. In rev-vdW-DF2, all of them were too strong. RPBE's error is mostly that of NH₃ and two alkanes, which it binds too weakly or not at all. In rev-vdW-DF2, 7 differences between them of over 0.2 eV (0.61 on average) were 25% off, and 100% had the right sign. So rev-vdW-DF2 missed our pass mark (0.2 eV and 25%, with differences under 50% off and 85% right in sign). Trends between faces are barely tested. No measured case had a halogen, a precursor or a large ligand, or was on Mo or a compound."], "this_network": {"fragments": 58, "steps": {"with a saddle": 80, "with no saddle on their lowest proposed path": 2, "with an estimated top": 2, "dropped, since a fragment of theirs falls apart by itself": 1}, "layers": 16}, "how_steps_are_given": "Each functional's list is the reaction energy and the barrier (electronic, in eV), and log10 of the rate constant per second at 200, 300 and 400 °C. All are for the bare face, and count from reactants that lie apart, so crowding changes them. A rate is the constant times each reactant's coverage, and a landing's is for one site at its dose's pressure. The bonds and the prefactor are rev-vdW-DF2's, and the prefactor goes with the electronic barrier at 300 °C. The lists of fastest steps rank only scissions, chosen transfers and desorption, and not additions or most other reverse steps, which may be faster.", "cycle": {"simulation": "rev-vdW-DF2's at 100 °C", "outcome": "unlimited growth, off the film's composition, with solid SiO2 favoured", "its last cycle's balance for each Ru atom, to two figures, without traces but with side reactions, which an endless supply of gas can make huge": "0.33 Ru3(CO)12(g) + 7800 SiH2Cl2(g) → 0.5 Ru2Si3(s) + 3 SiHCl3(g) + 7800 SiCl2(g) + 4 CO(g) + 7800 H2(g)", "doubt": "For its gases to leave at 100 °C, the model's crowding has to weaken their binding: SiCl2's by at least 1.1 eV. On a real face they may stay, or react in another way.", "route": "One closed route along that cycle's net flows, for one unit of Ru2Si3. Others run beside it, so its net reaction needn't be the balance.", "net": {"reaction": "2/3 Ru3(CO)12(g) + 9 SiH2Cl2(g) → Ru2Si3(s) + 6 SiHCl3(g) + 8 CO(g) + 6 H2(g)", "electronic energy, and free energy at 200, 300 and 400 °C with each gas at 1 bar, in eV": {"rev-vdW-DF2": [2.59, -4.22, -5.48, -6.75], "r²SCAN+rVV10": [2.95, -3.86, -5.12, -6.39], "optB88-vdW": [3.07, -3.74, -5.0, -6.27], "RPBE": [2.48, -4.33, -5.59, -6.86]}, "agreement": "The functionals agree on the sign at 300 °C, where they differ by up to 0.59 eV, or 11% of its mean size.", "by_other_methods": {"about": "Enthalpy at 298 K, partly from measurement. The gases and the solid's free atoms are in each method, in Gaussians, with rev-vdW-DF2's vibrations. The atoms condense by their elements' measured enthalpies of sublimation (CRC Handbook, 2000), and a compound forms from its elements in rev-vdW-DF2. It has no spin–orbit coupling, whose lowering of a heavy atom would put deposition further downhill. No rate or simulation uses it. Against the tabulated enthalpies of 12 reductions of gaseous halides and oxides by H₂, the mean absolute error was 0.46 eV (20% of the mean size) in ωB97M-V, 0.55 (23%) in ωB97M(2) and 0.35 (15%) in CCSD(T). So ωB97M-V missed our pass mark (0.5 eV and 15%). On the 26 reactions by which the slabs' methods were checked, the mean absolute error was 0.72 eV (21% of the mean size) in ωB97M-V, 0.85 (25%) in ωB97M(2) and 0.32 (9.4%) in CCSD(T). On the 3 that burn ligands, the mean absolute error was 1.68 eV (2.7% of the mean size) in ωB97M-V, 1.68 (2.7%) in ωB97M(2) and 0.32 (2.1%) in CCSD(T) (on the 1 that gave a value). No scored case had Rh or Ir.", "enthalpy_at_25_°C_eV": {"ωB97M-V": -0.94, "ωB97M(2)": 1.16}}}, "doses": [{"dose": "Ru3(CO)12", "sum": "2/3 Ru3(CO)12(g) + 3 Si* → Ru2Si3(s) + 8 CO(g)", "steps": [{"step": "Ru3(CO)12(g) → 3 Ru(CO)4*", "times": "2/3", "rev-vdW-DF2": [-6.36, 0.0, 3.5, 3.4, 1.7], "r²SCAN+rVV10": [-6.92, 0.0, 3.5, 3.5, 3.3], "optB88-vdW": [-6.05, 0.0, 3.5, 3.4, 1.8], "RPBE": [-3.38, 0.0, -3.2, -6.9, -9.4]}, {"step": "Ru(CO)4* → Ru(CO)3* + CO*, with no saddle by assumption", "times": "2", "note": "Many starts of Ru(CO)4* fell apart as they relaxed on the learned potential PET-MAD, so the simulation lets it split and rejoin with no saddle, beside any path that has one. DFT didn't test that.", "reaction_energy_eV": {"rev-vdW-DF2": -0.4, "r²SCAN+rVV10": -0.4, "optB88-vdW": -0.38, "RPBE": -0.4}}, {"step": "Ru(CO)3* → Ru(CO)2* + CO*", "times": "2", "rev-vdW-DF2": [-0.2, 0.63, 5.8, 7.0, 7.9], "r²SCAN+rVV10": [-0.27, 0.64, 5.7, 6.9, 7.8], "optB88-vdW": [-0.19, 0.58, 6.4, 7.5, 8.3], "RPBE": [-0.26, 0.46, 7.6, 8.5, 9.2], "bonds_at_the_saddle": "Ru–C 2.52 Å", "log10_prefactor": 12.6}, {"step": "Ru(CO)2* → Ru(CO)* + CO*", "times": "2", "rev-vdW-DF2": [0.44, 0.69, 5.6, 6.9, 7.8], "r²SCAN+rVV10": [0.44, 0.71, 5.4, 6.7, 7.6], "optB88-vdW": [0.41, 0.7, 5.5, 6.8, 7.7], "RPBE": [0.29, 0.77, 4.8, 6.2, 7.2], "bonds_at_the_saddle": "Ru–C 2.29 Å", "log10_prefactor": 13.0}, {"step": "Ru(CO)* → Ru* + CO*", "times": "2", "rev-vdW-DF2": [0.25, 0.47, 7.4, 8.2, 8.8], "r²SCAN+rVV10": [0.13, 0.52, 6.9, 7.8, 8.5], "optB88-vdW": [0.26, 0.52, 6.9, 7.8, 8.5], "RPBE": [0.28, 0.7, 5.0, 6.3, 7.1], "bonds_at_the_saddle": "Ru–C 2.37 Å", "log10_prefactor": 12.4}, {"step": "CO* → CO(g)", "times": "8", "rev-vdW-DF2": [1.77, 1.77, -2.3, 0.8, 3.0], "r²SCAN+rVV10": [1.87, 1.87, -3.4, -0.1, 2.2], "optB88-vdW": [1.72, 1.72, -1.7, 1.3, 3.4], "RPBE": [1.4, 1.4, 1.7, 4.1, 5.7], "log10_prefactor": 16.4}, {"step": "Ru* → Ru(s)", "times": "2", "reaction_energy_eV": {"rev-vdW-DF2": -1.86, "r²SCAN+rVV10": -1.65, "optB88-vdW": -1.77, "RPBE": -1.63}}, {"step": "2/3 Ru(s) + Si* → 1/3 Ru2Si3(s)", "times": "3", "reaction_energy_eV": {"rev-vdW-DF2": -1.12, "r²SCAN+rVV10": -1.31, "optB88-vdW": -1.09, "RPBE": -1.26}}]}, {"dose": "SiH2Cl2", "sum": "9 SiH2Cl2(g) → 6 SiHCl3(g) + 6 H2(g) + 3 Si*", "steps": [{"step": "SiH2Cl2(g) → SiH2Cl2*", "times": "9", "rev-vdW-DF2": [-1.69, 0.0, 4.9, 4.9, 4.8], "r²SCAN+rVV10": [-1.89, 0.0, 4.9, 4.9, 4.8], "optB88-vdW": [-1.51, 0.0, 4.9, 4.9, 4.8], "RPBE": [-0.79, 0.0, 4.9, 4.9, 4.8]}, {"step": "SiH2Cl2* → SiHCl2* + H*, with no saddle by assumption", "times": "9", "note": "Many starts of SiH2Cl2* fell apart as they relaxed on the learned potential PET-MAD, so the simulation lets it split and rejoin with no saddle, beside any path that has one. DFT didn't test that.", "reaction_energy_eV": {"rev-vdW-DF2": -0.05, "r²SCAN+rVV10": 0.0, "optB88-vdW": -0.08, "RPBE": -0.04}}, {"step": "SiHCl2* → SiCl2* + H*", "times": "9", "rev-vdW-DF2": [0.14, 0.44, 9.5, 10.2, 10.8], "r²SCAN+rVV10": [0.21, 0.55, 8.3, 9.2, 9.9], "optB88-vdW": [0.14, 0.46, 9.2, 10.0, 10.6], "RPBE": [0.17, 0.5, 8.9, 9.8, 10.4], "bonds_at_the_saddle": "Si–H 3.47 Å", "log10_prefactor": 14.1}, {"step": "SiCl2* → SiCl* + Cl*", "times": "3", "rev-vdW-DF2": [0.42, 0.55, 6.7, 7.8, 8.5], "r²SCAN+rVV10": [0.42, 0.59, 6.4, 7.5, 8.2], "optB88-vdW": [0.49, 0.58, 6.4, 7.5, 8.2], "RPBE": [0.52, 0.65, 5.6, 6.9, 7.7], "bonds_at_the_saddle": "Si–Cl 2.58 Å", "log10_prefactor": 12.6}, {"step": "SiCl* → Cl* + Si*", "times": "3", "rev-vdW-DF2": [0.71, 0.82, 3.9, 5.4, 6.5], "r²SCAN+rVV10": [0.86, 0.99, 2.1, 4.0, 5.2], "optB88-vdW": [0.72, 0.79, 4.2, 5.7, 6.7], "RPBE": [1.0, 1.05, 1.4, 3.4, 4.7], "bonds_at_the_saddle": "Si–Cl 2.49 Å", "log10_prefactor": 12.6}, {"step": "SiCl2* + Cl* → SiCl3*", "times": "6", "rev-vdW-DF2": [-0.38, 0.42, 7.9, 8.7, 9.3], "r²SCAN+rVV10": [-0.47, 0.43, 7.9, 8.7, 9.2], "optB88-vdW": [-0.44, 0.36, 8.6, 9.3, 9.7], "RPBE": [-0.43, 0.38, 8.4, 9.1, 9.6], "bonds_at_the_saddle": "Si–Cl 4.38 Å", "log10_prefactor": 12.4}, {"step": "SiCl3* + H* → SiHCl3*, with no saddle by assumption", "times": "6", "note": "Many starts of SiHCl3* fell apart as they relaxed on the learned potential PET-MAD, so the simulation lets it split and rejoin with no saddle, beside any path that has one. DFT didn't test that.", "reaction_energy_eV": {"rev-vdW-DF2": 1.3, "r²SCAN+rVV10": 1.28, "optB88-vdW": 1.22, "RPBE": 1.13}}, {"step": "SiHCl3* → SiHCl3(g)", "times": "6", "rev-vdW-DF2": [0.39, 0.39, 12.4, 13.0, 13.1], "r²SCAN+rVV10": [0.52, 0.52, 11.0, 11.8, 12.3], "optB88-vdW": [0.43, 0.43, 12.1, 12.7, 13.0], "RPBE": [-0.53, 0.0, 13.0, 13.1, 13.1], "log10_prefactor": 16.4}, {"step": "2 H* → H2*", "times": "6", "rev-vdW-DF2": [0.1, 0.2, 10.9, 11.2, 11.5], "r²SCAN+rVV10": [0.07, 0.17, 11.2, 11.5, 11.7], "optB88-vdW": [0.12, 0.24, 10.4, 10.8, 11.2], "RPBE": [0.05, 0.16, 11.3, 11.6, 11.8], "bonds_at_the_saddle": "H–H 1.32 Å", "log10_prefactor": 12.9}, {"step": "H2* → H2(g)", "times": "6", "rev-vdW-DF2": [0.35, 0.35, 11.5, 12.1, 12.4], "r²SCAN+rVV10": [0.48, 0.48, 10.1, 10.9, 11.4], "optB88-vdW": [0.26, 0.26, 12.5, 12.8, 13.1], "RPBE": [0.13, 0.13, 13.0, 13.1, 13.1], "log10_prefactor": 15.1}]}]}, "competing_reactions": {"fastest_steps_of_each_reactant_and_ligand": {"Ru(CO)4*": [{"step": "Ru(CO)4* → Ru(CO)3* + CO*, with no saddle by assumption", "values": "as above"}, {"step": "Ru(CO)4* → Ru(CO)3* + CO*", "note": "Its lowest proposed path had no saddle. Any further barrier is the height of a pose on that path over the lowest one.", "rev-vdW-DF2": [-0.4, 0.32, 9.9, 10.6, 11.0], "r²SCAN+rVV10": [-0.4, 0.38, 9.2, 10.0, 10.6], "optB88-vdW": [-0.38, 0.3, 10.1, 10.7, 11.2], "RPBE": [-0.4, 0.29, 10.2, 10.8, 11.2], "log10_prefactor": 13.4}, {"step": "Ru(CO)4* → Ru(CO)4(g)", "rev-vdW-DF2": [3.34, 3.34, -16.8, -10.8, -6.5], "r²SCAN+rVV10": [3.69, 3.69, -20.6, -13.9, -9.2], "optB88-vdW": [3.24, 3.24, -15.7, -9.9, -5.8], "RPBE": [1.85, 1.85, -0.9, 2.4, 4.6], "log10_prefactor": 18.6}], "SiH2Cl2*": [{"step": "SiH2Cl2* → SiHCl2* + H*, with no saddle by assumption", "values": "as above"}, {"step": "SiH2Cl2* → SiHCl2* + H*", "rev-vdW-DF2": [-0.05, 0.29, 10.8, 11.3, 11.6], "r²SCAN+rVV10": [0.0, 0.39, 9.8, 10.4, 10.9], "optB88-vdW": [-0.08, 0.28, 10.8, 11.3, 11.7], "RPBE": [-0.04, 0.33, 10.4, 10.9, 11.3], "bonds_at_the_saddle": "Si–H 3.25 Å", "log10_prefactor": 13.8}, {"step": "SiH2Cl2* → SiH2Cl* + Cl*", "rev-vdW-DF2": [0.29, 0.94, 2.9, 4.7, 5.9], "r²SCAN+rVV10": [0.38, 1.03, 1.9, 3.8, 5.2], "optB88-vdW": [0.24, 0.88, 3.5, 5.2, 6.3], "RPBE": [0.38, 1.0, 2.2, 4.1, 5.4], "bonds_at_the_saddle": "Si–Cl 2.88 Å", "log10_prefactor": 12.9}, {"step": "SiH2Cl2* → SiH2Cl2(g)", "rev-vdW-DF2": [1.69, 1.69, -1.0, 2.0, 4.2], "r²SCAN+rVV10": [1.89, 1.89, -3.2, 0.2, 2.6], "optB88-vdW": [1.51, 1.51, 0.8, 3.6, 5.5], "RPBE": [0.79, 0.79, 8.6, 10.0, 10.9], "log10_prefactor": 16.9}], "CO*": [{"step": "CO* → CO(g)", "values": "as above"}, {"step": "CO* → C* + O*", "rev-vdW-DF2": [0.97, 2.82, -17.4, -12.3, -8.6], "r²SCAN+rVV10": [0.8, 2.87, -17.9, -12.6, -9.0], "optB88-vdW": [0.95, 2.78, -16.9, -11.9, -8.3], "RPBE": [1.68, 3.33, -22.9, -16.8, -12.5], "bonds_at_the_saddle": "C–O 1.84 Å", "log10_prefactor": 12.5}]}, "the_precursor_alone": {"about": "One dose and purge of the precursor on the clean face at 400 °C, in rev-vdW-DF2's simulation.", "gases_given_off_less_taken_up_per_nm2": {"CO(g)": 560000, "Ru(CO)4(g)": -140000, "Ru3(CO)12(g)": -1600}, "left_on_each_nm2": {}, "one_of_its_routes": "Ru(CO)4(g) → Ru(s) + 4 CO(g)", "steps": [{"step": "Ru(CO)4(g) → Ru(CO)4*", "rev-vdW-DF2": [-3.34, 0.0, 0.7, 2.8, 3.7], "r²SCAN+rVV10": [-3.69, 0.0, -1.1, 1.3, 2.9], "optB88-vdW": [-3.24, 0.0, 0.6, 2.7, 3.7], "RPBE": [-1.85, 0.0, 3.7, 3.7, 3.7]}, {"step": "Ru(CO)4* → Ru(CO)3* + CO*, with no saddle by assumption", "values": "as above"}, {"step": "Ru(CO)3* → Ru(CO)2* + CO*", "values": "as above"}, {"step": "Ru(CO)2* → Ru(CO)* + CO*", "values": "as above"}, {"step": "Ru(CO)* → Ru* + CO*", "values": "as above"}, {"step": "CO* → CO(g)", "times": "4", "values": "as above"}, {"step": "Ru* → Ru(s)", "values": "as above"}]}, "by_thermodynamics": {"about": "Each reactant's most favourable overall reaction by itself or with the film, whatever its rate, among the calculated solids and this network's gases, by rev-vdW-DF2's free energy at 300 °C.", "Ru3(CO)12": {"reaction": "6 RuSi(s) + Ru3(CO)12(g) → 6 SiO2(s) + 9 Ru(s) + 12 C(s)", "electronic energy, and free energy at 200, 300 and 400 °C with each gas at 1 bar, in eV": {"rev-vdW-DF2": [-27.59, -24.07, -23.39, -22.7], "r²SCAN+rVV10": [-29.82, -26.29, -25.62, -24.93], "optB88-vdW": [-29.48, -25.96, -25.29, -24.59], "RPBE": [-20.37, -16.85, -16.18, -15.48]}, "agreement": "The functionals agree on the sign at 300 °C, where they differ by up to 9.44 eV, or 42% of its mean size."}, "SiH2Cl2": {"reaction": "RuSi(s) + SiH2Cl2(g) → 1/2 Ru2Si3(s) + 1/2 SiCl4(g) + H2(g)", "electronic energy, and free energy at 200, 300 and 400 °C with each gas at 1 bar, in eV": {"rev-vdW-DF2": [-0.4, -0.57, -0.59, -0.62], "r²SCAN+rVV10": [-0.33, -0.5, -0.53, -0.56], "optB88-vdW": [-0.39, -0.56, -0.59, -0.62], "RPBE": [-0.23, -0.4, -0.43, -0.46]}, "agreement": "The functionals agree on the sign at 300 °C, where they differ by up to 0.16 eV, or 30% of its mean size."}}, "decomposition_in_the_gas": {"method": "Single points in Gaussian bases in our DFT code, on PBE0-D3(BJ) structures, for the single steps that a search with the learned potential OrbMol-v2 found likeliest. Saddles have transition-state theory's rates, and bonds that break without one a ceiling, from rejoining at every collision. The rates are for 10 Pa of the vapour in 100 Pa of N2, and are forward ones alone, so less is lost where the products rejoin. Surfaces, chains and routes of several steps aren't counted, and can be far faster. Against 5 measured rates of silanes' and aluminium alkyls' eliminations at high pressure, the rates were off by a mean factor of 18.1 in ωB97M-V, 19.8 in PBE0-D3(BJ) and 86.0 in r²SCAN-D4. As free-energy barriers, in ωB97M-V, 8 differences between them of over 0.2 eV (0.68 on average) were 29% off, and 100% had the right sign. So ωB97M-V missed our pass mark (tenfold, with differences under 50% off and 85% right in sign). No transition metal's rate was checked, nor the slowing at low pressure. These rates aren't in the simulation.", "Ru3(CO)12": {"fastest_at_400_°C": "Ru(CO)4 → Ru(CO)3 + CO", "log10 of a ceiling on the calculated channels' forward rate per second at 200, 300 and 400 °C": {"ωB97M-V": [-1.8, 1.8, 3.9], "PBE0-D3(BJ)": [0.5, 3.7, 4.4], "r²SCAN-D4": [1.1, 4.1, 5.3], "ωB97M(2)": [-1.0, 2.4, 4.8]}, "notes_on_the_results": {"doubts": ["The splitting of Ru3(CO)12 isn't counted as decomposition. In ωB97M-V, under 0.1% of the formula units in 10 Pa are single Ru(CO)4 at 100 °C, and 94.7% at 400 °C. The total lacks their reactions with each other, and the oligomers' own channels, but for a neutral ligand's loss."]}}, "SiH2Cl2": {"fastest_at_400_°C": "SiH2Cl2 → SiHCl + HCl", "log10 of the calculated channels' forward rate per second at 200, 300 and 400 °C": {"ωB97M-V": [-18.9, -13.3, -9.4], "PBE0-D3(BJ)": [-17.4, -12.1, -8.4], "r²SCAN-D4": [-18.2, -12.7, -8.9], "ωB97M(2)": [-19.7, -14.0, -10.0], "CCSD(T)": [-19.3, -13.6, -9.7]}}}}, "simulated_growth": {"about": "Simulated every 25 °C. Growth is the metal's atoms a nm² in the last cycle, and counts from 0.15. It's unlimited, as in chemical vapour deposition, if it's over 30 or if a dose of the precursor by itself still deposits over a quarter as much after 200 to 1,900 s of it, on the shared steps, which lack any traps or routes that this cycle's add. That deposit may then still be changing, by tenfold or more. What one reactant deposits otherwise is named at about that share, and etching is a net loss of the metal. Such rates assume an endless supply of gas. Self-limited growth needn't be saturated, since the cycle may clear the residues that stop a reactant by itself. A window is where growth is self-limited, the metal's share of the deposit is within 9 at.% of the film's, the precursor doesn't go on depositing with its residues, and no foreign solid is named. One is named only if it's favoured at the end of every dose (in unlimited growth, of the precursor's), among the elements and the incomplete set of compounds, nearly all binary, that were calculated. The face also has to hold over one atom a nm² of each of its foreign elements, even if only in whole ligands, so a solid may be favoured within a window too. Of several, the one that gains most for each of its atoms is named, though another may be more stable. Where the cycles swing, and no solid passes that test in all of them, one that passes it in over half of them is named. All four functionals put every checked deposition from a halide, a carbonyl or RuO4 too far uphill, by about half of its enthalpy's mean size, so a lack of growth, or etching, may be false even where they agree.", "doubt": "At 500 °C in RPBE the deposit's ratio of Si to Ru is over an eighth off 1, so some or all of it is another silicide or the metal, though it counts as RuSi. Any metal from the precursor by itself grows at this compound face's rates, though it would soon cover the face, so such growth may be false. The precursor's carbon has no sink in the model's main runs, so any that stays shuts the face, and limits the growth by assumption. A lack of deposition by the precursor alone, or a window's upper end, is therefore no sign that it's stable. In the other limit, if its carbon can also become graphite with no barrier, which may be too easy, the precursor alone first goes on depositing at 100 °C in rev-vdW-DF2. Only bare C atoms and chains become graphite, so any other fragments can jam the face, and delay that by over 100 K. ", "rev-vdW-DF2": {"outcomes": {"50 to 75 °C": "no growth of RuSi", "100 °C": "unlimited growth, off the film's composition, with solid SiO2 favoured", "125 to 250 °C": "unlimited growth, off the film's composition, with solid C favoured", "275 to 325 °C": "unlimited growth, off the film's composition", "350 to 550 °C": "unlimited growth, off the film's composition, with solid C favoured", "575 to 650 °C": "unlimited growth, off the film's composition"}, "°C": [100, 150, 200, 250, 300, 350, 400], "Ru in a cycle": [0.72, 20, 460, 6400, 57000, 190000, 140000], "Si in a cycle": [1.1, 30, 690, 9700, 86000, 290000, 210000], "Ru from the precursor alone, with no sink for its carbon": [0.4, 19, 460, 6400, 57000, 190000, 140000], "Ru from the precursor alone, if its residues can form solids, and its carbon graphite, with no barrier": [0.4, 19, 460, 6400, 57000, 190000, 140000], "C left in broken ligands by its first dose": [0, 0, 0, 0, 0, 0, 0], "at_75_°C_where_the_cycles_give_no_growth": {"left_on_each_nm2": {"SiCl*": 3.7, "Si*": 3.2, "Ru(CO)2*": 1.9, "Ru(CO)3*": 1.4}, "most_limiting_step": "CO* → CO(g), in the dose and purge of Ru3(CO)12. Its barrier on the bare face is 1.77 eV. Made ten times faster both ways, it raises the growth a few cycles later from 0.048 to 0.2, the most of 13 tried that pile up no residue. Over the last 20 of 200 more cycles the mean growth is 0.2 with that haste, and 0.048 without."}}, "r²SCAN+rVV10": {"outcomes": {"50 to 100 °C": "no growth of RuSi", "125 °C": "unlimited growth, off the film's composition, with solid C favoured", "150 °C": "unlimited growth, with solid C favoured", "175 to 300 °C": "unlimited growth, off the film's composition, with solid C favoured", "325 to 350 °C": "unlimited growth, off the film's composition", "375 °C": "unlimited growth, off the film's composition, with solid C favoured", "400 °C": "unlimited growth, with solid C favoured", "425 to 600 °C": "unlimited growth, off the film's composition, with solid C favoured", "625 to 650 °C": "unlimited growth, off the film's composition"}, "°C": [100, 150, 200, 250, 300, 350, 400], "Ru in a cycle": [0.11, 5.8, 110, 1700, 17000, 110000, 220000], "Si in a cycle": [0.0052, 5.1, 21, 500, 6500, 50000, 290000], "Ru from the precursor alone, with no sink for its carbon": [0.064, 4.5, 110, 1700, 17000, 110000, 220000], "Ru from the precursor alone, if its residues can form solids, and its carbon graphite, with no barrier": [0.064, 4.5, 110, 1700, 17000, 110000, 220000], "C left in broken ligands by its first dose": [0, 0, 0, 0, 0, 0, 0], "at_100_°C_where_the_cycles_give_no_growth": {"left_on_each_nm2": {"SiCl*": 7.3, "Ru(CO)2*": 3.1, "Ru(CO)3*": 0.32, "CO*": 0.21}, "most_limiting_step": "CO* → CO(g), in the dose and purge of Ru3(CO)12. Its barrier on the bare face is 1.87 eV. Made ten times faster both ways, it raises the growth a few cycles later from 0.11 to 0.4, the most of 9 tried that pile up no residue. Over the last 20 of 200 more cycles the mean growth is 0.4 with that haste, and 0.11 without."}}, "optB88-vdW": {"outcomes": {"50 to 75 °C": "no growth of RuSi", "100 to 250 °C": "unlimited growth, off the film's composition, with solid C favoured", "275 to 325 °C": "unlimited growth, off the film's composition", "350 to 525 °C": "unlimited growth, off the film's composition, with solid C favoured", "550 to 650 °C": "unlimited growth, off the film's composition"}, "°C": [100, 150, 200, 250, 300, 350, 400], "Ru in a cycle": [1.1, 29, 650, 8700, 74000, 200000, 140000], "Si in a cycle": [1.7, 43, 970, 13000, 110000, 290000, 210000], "Ru from the precursor alone, with no sink for its carbon": [0.65, 29, 650, 8700, 74000, 200000, 140000], "Ru from the precursor alone, if its residues can form solids, and its carbon graphite, with no barrier": [0.65, 29, 650, 8700, 74000, 200000, 140000], "C left in broken ligands by its first dose": [0, 0, 0, 0, 0, 0, 0], "at_75_°C_where_the_cycles_give_no_growth": {"left_on_each_nm2": {"Si*": 6.2, "Ru(CO)2*": 2.5, "SiCl*": 2.0, "SiCl2*": 0.87}, "most_limiting_step": "CO* → CO(g), in the dose and purge of Ru3(CO)12. Its barrier on the bare face is 1.72 eV. Made ten times faster both ways, it raises the growth a few cycles later from 0.081 to 0.35, the most of 14 tried that pile up no residue. Over the last 20 of 200 more cycles the mean growth is 0.35 with that haste, and 0.081 without."}}, "RPBE": {"outcomes": {"50 °C": "no growth of RuSi", "75 to 475 °C": "unlimited growth, off the film's composition", "500 to 650 °C": "unlimited growth"}, "°C": [100, 150, 200, 250, 300, 350, 400], "Ru in a cycle": [12, 330, 5500, 53000, 150000, 140000, 140000], "Si in a cycle": [0.17, 6.3, 82, 470, 1700, 5100, 13000], "Ru from the precursor alone, with no sink for its carbon": [10, 330, 5500, 53000, 150000, 140000, 140000], "Ru from the precursor alone, if its residues can form solids, and its carbon graphite, with no barrier": [10, 330, 5500, 53000, 150000, 140000, 140000], "C left in broken ligands by its first dose": [0, 0, 0, 0, 0, 0, 0], "at_50_°C_where_the_cycles_give_no_growth": {"left_on_each_nm2": {"SiCl2*": 4.1, "Ru(CO)2*": 3.5, "SiCl*": 0.21, "CO*": 0.069}, "most_limiting_step": "Ru(CO)* → Ru* + CO*, in the dose and purge of Ru3(CO)12. Its barrier on the bare face is 0.70 eV. Made ten times faster both ways, it raises the growth a few cycles later from 0.13 to 0.37, the most of 12 tried that pile up no residue. Over the last 20 of 200 more cycles the mean growth is 0.37 with that haste, and 0.13 without. It makes a bare adatom, which real growth may not need."}}, "rev-vdW-DF2, if every adsorbate crowds every other": {"50 to 75 °C": "no growth of RuSi", "100 to 325 °C": "unlimited growth, off the film's composition", "350 to 550 °C": "unlimited growth, off the film's composition, with solid C favoured", "575 to 650 °C": "unlimited growth, off the film's composition"}, "rev-vdW-DF2, if a metal atom can join or leave the film with one halogen, as at a kink": {"50 to 75 °C": "no growth of RuSi", "100 °C": "unlimited growth, off the film's composition, with solid SiO2 favoured", "125 to 250 °C": "unlimited growth, off the film's composition, with solid C favoured", "275 to 325 °C": "unlimited growth, off the film's composition", "350 to 550 °C": "unlimited growth, off the film's composition, with solid C favoured", "575 to 650 °C": "unlimited growth, off the film's composition"}}, "one_simulated_cycle": {"about": "Cycle 36 of rev-vdW-DF2's simulation at 100 °C, on each nm². Only the largest amounts are given.", "doses": [{"dose": "Ru3(CO)12", "gases_given_off_less_taken_up": {"CO(g)": 2.8, "Ru3(CO)12(g)": -0.24}, "left_after_its_purge": {"Si*": 2.7, "Ru(CO)2*": 2.2, "SiCl2*": 2.0, "SiCl*": 1.5, "Ru(CO)3*": 0.98, "CO*": 0.39}, "change_in_solids": {"Ru2Si3(s)": 0.15}}, {"dose": "SiH2Cl2", "gases_given_off_less_taken_up": {"SiH2Cl2(g)": -5600, "H2(g)": 5600, "SiCl2(g)": 5600, "SiHCl3(g)": 2.2, "CO(g)": 0.049, "SiH3Cl(g)": 0.015}, "left_after_its_purge": {"SiCl*": 2.9, "Si*": 2.4, "Ru(CO)2*": 1.7, "SiCl2*": 1.4, "CO*": 1.1, "Ru(CO)3*": 1.1}, "change_in_solids": {"Ru2Si3(s)": 0.2}}]}, "simulated_window_up_to_400_°C": {"rev-vdW-DF2": "none", "r²SCAN+rVV10": "none", "optB88-vdW": "none", "RPBE": "none", "agreement": "No functional has one.", "rev-vdW-DF2, if every adsorbate crowds every other": "none", "rev-vdW-DF2, if a metal atom can join or leave the film with one halogen, as at a kink": "none"}}